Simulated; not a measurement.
{"formula": "Hf2Rh3Al", "space_group": "P-3m1", "property": "Bader charges", "method": {"name": "r²SCAN, with Bader's analysis of the density", "program": "our DFT code", "known_error": "In our tests on over 100 crystals, our DFT code's and VASP's mean charges of an element differed by 0.01 e in the median, and by about 0.3 e at most, in perchlorates, where our DFT code's match a calculation with all the electrons."}, "notes": ["Sites are numbered by element in the order of the structure's list, and are given only where an element's atoms differ by 0.05 e or more.", "A Bader charge is not an oxidation state: in a salt it's usually smaller, and in an alloy it also counts how the atoms share the space.", "Our own script averages the atoms' charges, and gives any maximum of the density on a bond between two like atoms of a non-metal or metalloid to those atoms.", "Electrons between the atoms, as in an electride, count as an atom's unless the density has a maximum there.", "The values leave out spin–orbit coupling."], "values": {"mean_charges_e": {"Hf": 1.67, "Rh": -1.66, "Al": 1.63}, "charges_of_unlike_sites_e": {"Hf1": 1.62, "Hf2": 1.73, "Hf3": 1.67, "Rh1": -1.53, "Rh2": -1.67, "Rh3": -1.77}, "mean_basin_volumes_Å3": {"Hf": 12.8, "Rh": 21.1, "Al": 7.4}}, "structure": {"cell": {"a": 4.454, "c": 11.192}, "sites": [["Hf", "1a", 0, 0, 0], ["Hf", "1b", 0, 0, 0.5], ["Hf", "2d", "1/3", "2/3", 0.1767], ["Rh", "2c", 0, 0, 0.2593], ["Rh", "2d", "1/3", "2/3", 0.4207], ["Rh", "2d", "1/3", "2/3", 0.8919], ["Al", "2d", "1/3", "2/3", 0.6601]], "relaxed_in": "r²SCAN", "starting_structure": "a calculated one from the Alexandria database"}, "ground_state": {"method": "r²SCAN", "program": "our DFT code", "energy_above_hull_meV_per_atom": 52, "magnetic_order": "none"}, "run_times": {"this_property": ["Our DFT code, r²SCAN single point with Bader charges (12 atoms, 605 k-points): 64 s on 4 vCPUs (Intel Xeon)."]}}